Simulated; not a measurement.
{"material": "RuAl(110) on B-ended ReB₂(0001) (rhenium diboride structure)", "family": "metal films on borides", "design": {"metal": "RuAl(110)", "substrate": "ReB2(0001):B"}, "interface": "RuAl(110) on B-ended ReB₂(0001) (rhenium diboride structure)", "metal_structure": "caesium chloride", "model": "A clean film on a clean face, at 0 K. It is strained to a common cell with at least six of its atoms to a layer, and never to a smaller one or a multiple of that, even where the two lattices match, so it usually meets the face at many different sites. The work of adhesion is the work to part them, or twice the metal's surface energy if that is less. The contact angle follows from it by the Young–Dupré equation.", "method": "r²SCAN+rVV10 with PAW at 450 eV, in the DFT code. The learned potential PET-MAD searched for the face's reconstruction and the film's placing, and DFT relaxed the lowest that it found, with the ceramic's lower half held and the film's outer layers rigid. There is no dipole correction. Each material's crystal and surface energy, and an insulator's band edges, were calculated once beforehand, and aren't among this design's timed runs.", "check_against_measurements": {"summary": "The work of adhesion was compared with published wetting, mostly read at second hand (Samsonov 1973, Passerone 2006 and 2007, and others). Nearly all is of liquid drops, whose works were divided by 0.78, the median ratio of the liquids' measured tensions to the calculated surface energies. On 18 pairs, changes were 1.21 J/m² off, against 1.36 for predicting none. All 18 were calculated to wet fully, though 13 were measured at over 90°, perhaps on oxidised faces. Each value is then twice the metal's surface energy, whatever the substrate. With one disputed pair, Cu on TiB₂, the method is no better than predicting no change. The height is unchecked. Those pairs are all on TiB₂, ZrB₂ and HfB₂, so the other borides are unchecked, as are films of Sb, Bi and compounds.", "properties": {"work of adhesion": {"bar": "missed, with an error in a change of 1.21 J/m² where at most 0.45 was allowed, and 55% of signs right where 80% were needed", "least_change_taken_as_resolved": "1.3 J/m²"}}}, "warnings": ["This face's ending names its highest atoms, or an ionic crystal's highest cation, which needn't make up its whole outer plane.", "The film is perfectly ordered, and none of its elements is let gather at a face. Its contact angle is only formal."], "work_of_adhesion_J_per_m2": 3.68, "work_to_part_J_per_m2": 3.68, "work_to_part_before_sides_relax_J_per_m2": 4.63, "work_to_part_by_PET_MAD_J_per_m2": 3.28, "given_back_as_sides_relax_J_per_m2": {"film": 0.51, "ceramic": 0.44}, "contact_angle_degrees": 69, "metal_surface_energy_J_per_m2": 2.7, "ceramic_surface_energy_mean_of_both_faces_J_per_m2": 4.27, "first_layer_above_highest_ceramic_atom_angstrom": 1.63, "first_layer_to_nearest_ceramic_atom": {"Al–Re": {"least_angstrom": 3.89, "mean_angstrom": 3.99, "film_atoms": 4, "film_atoms_near_the_least": 4, "near_means_within_angstrom": 0.35}, "Al–B": {"least_angstrom": 2.19, "mean_angstrom": 2.27, "film_atoms": 4, "film_atoms_near_the_least": 4, "near_means_within_angstrom": 0.35}, "Ru–Re": {"least_angstrom": 3.14, "mean_angstrom": 3.66, "film_atoms": 4, "film_atoms_near_the_least": 1, "near_means_within_angstrom": 0.35}, "Ru–B": {"least_angstrom": 2.11, "mean_angstrom": 2.15, "film_atoms": 4, "film_atoms_near_the_least": 4, "near_means_within_angstrom": 0.35}}, "in_the_top_angstrom_of_a_cell_of_the_bare_face": "2 B", "area_angstrom2": 50.9, "film_principal_strains": [0.0643, -0.0464], "angle_as_laid_between_film_shortest_in_plane_bond_and_face_shortest_repeat_degrees": 13.9, "k_mesh": [5, 3, 1], "crystals": ["ReB₂ is indexed in P63/mmc, with a = 2.897 Å, c = 7.457 Å, as DFT relaxed it. It started from the Crystallography Open Database's entry 2310090, which PET-MAD relaxed first.", "RuAl is indexed in Pm-3m, with a = 2.977 Å, as DFT relaxed it. It started from the Crystallography Open Database's entry 1527371, which PET-MAD relaxed first."], "structure_relaxed_by_PET_MAD": {"cell_angstrom": [[-4.346, 2.509, 0.0], [-2.897, -10.036, 0.0], [0.0, 0.0, 32.126]], "elements": ["Re", "Re", "Re", "Re", "Re", "Re", "Re", "B", "B", "B", "B", "B", "B", "B", "B", "B", "B", "B", "B", "B", "B", "Re", "Re", "Re", "Re", "Re", "Re", "Re", "B", "B", "B", "B", "B", "B", "B", "B", "B", "B", "B", "B", "B", "B", "Re", "Re", "Re", "Re", "Re", "Re", "Re", "B", "B", "B", "B", "B", "B", "B", "B", "B", "B", "B", "B", "B", "B", "Re", "Re", "Re", "Re", "Re", "Re", "Re", "B", "B", "B", "B", "B", "B", "B", "B", "B", "B", "B", "B", "B", "B", "Al", "Al", "Al", "Al", "Ru", "Ru", "Ru", "Ru", "Al", "Al", "Al", "Al", "Ru", "Ru", "Ru", "Ru", "Al", "Al", "Al", "Al", "Ru", "Ru", "Ru", "Ru", "Al", "Al", "Al", "Al", "Ru", "Ru", "Ru", "Ru"], "positions_angstrom": [[-5.795, -6.691, 5.5], [-4.346, -4.182, 5.5], [-2.897, -6.691, 5.5], [-2.897, -1.673, 5.5], [-1.449, -4.182, 5.5], [-1.449, 0.836, 5.5], [-4.346, 0.836, 5.5], [-2.897, -8.364, 6.897], [-5.794, -3.345, 6.897], [-4.346, -5.854, 6.897], [-4.346, -0.836, 6.897], [-2.897, -3.345, 6.897], [-2.897, 1.673, 6.897], [-1.449, -0.836, 6.897], [-5.795, -6.691, 7.626], [-4.346, -4.182, 7.626], [-2.897, -6.691, 7.626], [-2.897, -1.673, 7.626], [-1.449, -4.182, 7.626], [-1.449, 0.836, 7.626], [-4.346, 0.836, 7.626], [-2.897, -8.364, 9.138], [-5.794, -3.345, 9.138], [-4.346, -5.854, 9.138], [-4.346, -0.836, 9.138], [-2.897, -3.345, 9.138], [-2.897, 1.673, 9.138], [-1.449, -0.836, 9.138], [-5.794, -6.691, 10.646], [-4.346, -4.182, 10.646], [-2.897, -6.691, 10.646], [-2.897, -1.673, 10.646], [-1.449, -4.182, 10.646], [-1.449, 0.836, 10.646], [-4.346, 0.836, 10.646], [-2.897, -8.364, 11.371], [-5.794, -3.345, 11.371], [-4.346, -5.854, 11.371], [-4.346, -0.836, 11.371], [-2.897, -3.345, 11.371], [-2.897, 1.673, 11.371], [-1.449, -0.836, 11.371], [-5.795, -6.693, 12.894], [-4.344, -4.182, 12.881], [-2.897, -6.694, 12.887], [-2.896, -1.673, 12.888], [-1.447, -4.18, 12.882], [-1.447, 0.836, 12.896], [-4.344, 0.836, 12.89], [-2.898, -8.369, 14.406], [-5.795, -3.344, 14.373], [-4.346, -5.855, 14.387], [-4.345, -0.838, 14.391], [-2.897, -3.345, 14.387], [-5.795, -8.367, 14.405], [-1.449, -0.84, 14.394], [-5.792, -6.697, 15.104], [-4.34, -4.182, 15.079], [-2.897, -6.69, 15.086], [-2.89, -1.676, 15.093], [-1.451, -4.177, 15.08], [-4.35, -9.21, 15.106], [-4.351, 0.834, 15.088], [-2.896, -8.374, 16.651], [-5.777, -3.351, 16.576], [-4.37, -5.854, 16.598], [-4.337, -0.833, 16.617], [-2.884, -3.352, 16.613], [-5.81, -8.374, 16.64], [-1.442, -0.832, 16.595], [-7.186, -7.501, 18.281], [-5.819, -4.981, 18.194], [-4.311, -7.484, 18.178], [-4.365, -2.477, 18.384], [-2.922, -4.989, 18.531], [-2.924, 0.007, 18.266], [-1.45, -2.612, 18.431], [-4.338, -9.148, 18.316], [-2.889, -6.615, 18.118], [-5.748, -6.65, 18.493], [-1.467, -4.228, 18.065], [-4.351, -4.165, 18.168], [-4.347, 0.815, 18.214], [-2.899, -1.708, 18.172], [-6.65, -9.818, 20.427], [-6.928, -6.61, 20.488], [-6.252, -12.918, 20.436], [-10.16, -13.681, 20.467], [-8.73, -8.364, 19.705], [-4.75, -7.865, 20.218], [-8.508, -11.771, 20.141], [-7.949, -14.883, 20.189], [-8.588, -10.164, 22.471], [-8.962, -6.969, 22.454], [-8.206, -13.279, 22.459], [-7.844, -16.408, 22.477], [-6.818, -8.262, 22.336], [-10.018, -15.161, 22.437], [-6.385, -11.364, 22.329], [-10.379, -12.012, 22.408], [-6.59, -9.822, 24.521], [-6.952, -6.685, 24.521], [-6.227, -12.958, 24.521], [-10.211, -13.585, 24.521], [-8.762, -8.567, 24.521], [-4.779, -7.94, 24.521], [-8.4, -11.703, 24.521], [-8.038, -14.84, 24.521], [-8.581, -10.135, 26.626], [-8.944, -6.999, 26.626], [-8.219, -13.272, 26.626], [-7.857, -16.408, 26.626], [-6.771, -8.253, 26.626], [-10.03, -15.153, 26.626], [-6.408, -11.39, 26.626], [-10.392, -12.017, 26.626]]}, "structure_relaxed_by_DFT": {"cell_angstrom": [[-4.346, 2.509, 0.0], [-2.897, -10.036, 0.0], [0.0, 0.0, 32.126]], "elements": ["Re", "Re", "Re", "Re", "Re", "Re", "Re", "B", "B", "B", "B", "B", "B", "B", "B", "B", "B", "B", "B", "B", "B", "Re", "Re", "Re", "Re", "Re", "Re", "Re", "B", "B", "B", "B", "B", "B", "B", "B", "B", "B", "B", "B", "B", "B", "Re", "Re", "Re", "Re", "Re", "Re", "Re", "B", "B", "B", "B", "B", "B", "B", "B", "B", "B", "B", "B", "B", "B", "Re", "Re", "Re", "Re", "Re", "Re", "Re", "B", "B", "B", "B", "B", "B", "B", "B", "B", "B", "B", "B", "B", "B", "Al", "Al", "Al", "Al", "Ru", "Ru", "Ru", "Ru", "Al", "Al", "Al", "Al", "Ru", "Ru", "Ru", "Ru", "Al", "Al", "Al", "Al", "Ru", "Ru", "Ru", "Ru", "Al", "Al", "Al", "Al", "Ru", "Ru", "Ru", "Ru"], "positions_angstrom": [[-5.795, -6.691, 5.5], [-4.346, -4.182, 5.5], [-2.897, -6.691, 5.5], [-2.897, -1.673, 5.5], [-1.449, -4.182, 5.5], [-1.449, 0.836, 5.5], [-4.346, 0.836, 5.5], [-2.897, -8.364, 6.897], [-5.794, -3.345, 6.897], [-4.346, -5.854, 6.897], [-4.346, -0.836, 6.897], [-2.897, -3.345, 6.897], [-2.897, 1.673, 6.897], [-1.449, -0.836, 6.897], [-5.795, -6.691, 7.626], [-4.346, -4.182, 7.626], [-2.897, -6.691, 7.626], [-2.897, -1.673, 7.626], [-1.449, -4.182, 7.626], [-1.449, 0.836, 7.626], [-4.346, 0.836, 7.626], [-2.897, -8.364, 9.138], [-5.794, -3.345, 9.138], [-4.346, -5.854, 9.138], [-4.346, -0.836, 9.138], [-2.897, -3.345, 9.138], [-2.897, 1.673, 9.138], [-1.449, -0.836, 9.138], [-5.794, -6.691, 10.646], [-4.346, -4.182, 10.646], [-2.897, -6.691, 10.646], [-2.897, -1.673, 10.646], [-1.449, -4.182, 10.646], [-1.449, 0.836, 10.646], [-4.346, 0.836, 10.646], [-2.897, -8.364, 11.371], [-5.794, -3.345, 11.371], [-4.346, -5.854, 11.371], [-4.346, -0.836, 11.371], [-2.897, -3.345, 11.371], [-2.897, 1.673, 11.371], [-1.449, -0.836, 11.371], [-5.791, -6.693, 12.869], [-4.341, -4.18, 12.856], [-2.897, -6.692, 12.862], [-2.895, -1.673, 12.862], [-1.448, -4.181, 12.86], [-1.451, 0.841, 12.871], [-4.343, 0.834, 12.867], [-2.895, -8.37, 14.383], [-5.792, -3.344, 14.354], [-4.346, -5.854, 14.372], [-4.343, -0.837, 14.376], [-2.891, -3.344, 14.374], [-5.792, -8.362, 14.384], [-1.447, -0.835, 14.371], [-5.791, -6.695, 15.084], [-4.335, -4.179, 15.06], [-2.894, -6.688, 15.052], [-2.885, -1.673, 15.073], [-1.449, -4.183, 15.064], [-4.344, -9.206, 15.078], [-4.348, 0.834, 15.063], [-2.907, -8.349, 16.608], [-5.786, -3.365, 16.542], [-4.35, -5.848, 16.572], [-4.342, -0.828, 16.59], [-2.873, -3.342, 16.578], [-5.818, -8.389, 16.607], [-1.428, -0.83, 16.564], [-7.167, -7.483, 18.252], [-5.813, -4.97, 18.184], [-4.31, -7.476, 18.167], [-4.376, -2.472, 18.37], [-2.942, -4.979, 18.616], [-2.915, 0.012, 18.258], [-1.444, -2.618, 18.417], [-4.324, -9.133, 18.318], [-2.882, -6.584, 18.077], [-5.73, -6.627, 18.528], [-1.496, -4.238, 18.044], [-4.341, -4.168, 18.142], [-4.331, 0.817, 18.211], [-2.905, -1.708, 18.145], [-6.666, -9.845, 20.397], [-6.936, -6.592, 20.464], [-6.263, -12.875, 20.402], [-10.146, -13.734, 20.425], [-8.728, -8.387, 19.704], [-4.769, -7.864, 20.213], [-8.529, -11.756, 20.147], [-7.934, -14.894, 20.197], [-8.59, -10.154, 22.438], [-8.953, -6.982, 22.432], [-8.201, -13.288, 22.425], [-7.841, -16.395, 22.451], [-6.793, -8.257, 22.307], [-10.022, -15.159, 22.414], [-6.398, -11.36, 22.32], [-10.367, -12.009, 22.367], [-6.586, -9.818, 24.476], [-6.948, -6.682, 24.476], [-6.224, -12.955, 24.476], [-10.208, -13.582, 24.476], [-8.759, -8.564, 24.476], [-4.775, -7.936, 24.476], [-8.397, -11.7, 24.476], [-8.034, -14.836, 24.476], [-8.578, -10.132, 26.581], [-8.94, -6.996, 26.581], [-8.216, -13.268, 26.581], [-7.853, -16.405, 26.581], [-6.767, -8.25, 26.581], [-10.026, -15.15, 26.581], [-6.405, -11.386, 26.581], [-10.388, -12.014, 26.581]]}, "notes_on_the_results": {"warnings": ["The ceramic's top, from which the height is taken, is at its highest B, and 0.38 Å above the bare face's. Of the atoms in its outer 1 Å, 5 of 14 B have risen by 0.13 to 0.38 Å and 2 of 14 B have sunk by 0.11 to 0.15 Å. The rest have kept their heights within 0.1 Å."]}, "run_times": ["search of a film's placings with PET-MAD (116 atoms): 74 s on 16 vCPUs (AMD EPYC).", "r²SCAN+rVV10 relaxation of a slab, 5 runs (32 to 116 atoms): 43 to 303 s each on 16 vCPUs (AMD EPYC, Intel Xeon)."]}